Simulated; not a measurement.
{"formula": "NbFePd4", "space_group": "Pmmm", "property": "altermagnetism and spin splitting", "method": {"name": "r²SCAN", "program": "dft", "known_error": "Its classing of a given order agreed with a second analysis for all 137 antiferromagnets in our tests, so it is as sure as the calculated order and structure."}, "notes": ["The remaining notes are on the crystal's structure and ground state.", "r²SCAN puts the magnetic metals Cr, Fe and Co too low in energy beside many of their compounds, so one that has been made can seem unstable, most of all where that element is among its competing phases.", "r²SCAN can give a metal moments that are too large, or that the real one lacks, and can choose the wrong order."], "structure": {"cell": {"a": 2.8, "b": 3.86, "c": 8.285}, "sites": [["Nb", "1a", 0, 0, 0], ["Fe", "1h", 0.5, 0.5, 0.5], ["Pd", "2q", 0, 0, 0.3382], ["Pd", "2t", 0.5, 0.5, 0.1694]], "relaxed_in": "r²SCAN", "starting_structure": "a calculated one from the Open Quantum Materials Database"}, "values": {"is_altermagnet": false, "largest_spin_moment_within_a_sphere_μB": 3.42}, "ground_state": {"method": "r²SCAN", "program": "dft", "energy_above_hull_meV_per_atom": 62, "magnetic_order": "antiferromagnetic"}, "notes_on_the_results": {"notes": ["In the calculated order, spins are parallel out to 8.21 Å, and opposed in all of the Fe–Fe pairs at 8.29 Å and in none at 8.40 Å. The real crystal's pattern can be another.", "It isn't an altermagnet, since a translation takes one spin's atoms to the other's, which makes the two spins' bands the same at every k-point. None of the orders that were searched is one."]}}